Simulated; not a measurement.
{"series": "one dangling bond's passivants (at H139, a dangling bond on Si, backed by three Si (a model of the Pb1 centre)) in a stack of SiO₂ on Si(001) (model 2), by the passivant", "what_changes": "the passivant", "about": "These values are gathered from the members' own records, and the series may have further members that aren't given here. A pair of members is compared in the methods that have both. The methods disagree on it if two put it in opposite orders, each by more than any stated margin, and it's otherwise too close to tell if one is within that margin. Signs are counted likewise. A percentage is null where the mean size is within the margin. Agreement between methods doesn't show that they're right.", "quantities": [{"quantity": "the binding energy against the free atoms or radicals, in eV, with the Fermi level at mid-gap in Si", "methods_and_checks": ["Plane-wave PAW DFT, with waves that fade out about a cutoff of 510 eV and end at 561, the one k-point (¼, ¼, ¼) and 0.01 eV of Gaussian smearing. The meta-GGA r²SCAN and the screened hybrid HSE06 each relaxed all the atoms, at a fixed lattice. The learned potential PET-MAD proposed the forms. Each defect is in its lowest held charge, and a group such as OH is whole unless a note says otherwise. A layer's band edges are calculated apart, in the same functional on a k-mesh, and lined up by the potential at its inner atoms. They are the bulk material's, and lack a thin layer's confinement, though a monolayer's are those of the lone sheet. A crystal's have r²SCAN's shift from spin–orbit coupling, which nothing else has, and a glass's lie in the tails of its bands. Against 10 measured activation energies of H₂'s reaction with dangling bonds and of the H's loss, with zero-point terms, HSE06 was 0.35 eV off on average (16% of their size). That missed our marks, but beat predicting no change between like cases. The others' mean misses were: HISS 0.36 eV (17%), r²SCAN 0.39 eV (18%). At the Si and Ge of a channel, its barriers counted from H₂ in the gas were on average 0.33 eV too low (21%), and its energies to free an H atom 0.48 eV too high (18%). Some of the measured barriers count from H₂ dissolved in the oxide, which could move that first error by 0.1 eV (6%) either way. Those are all in Si, SiGe, SiC or SiO₂, and no other material's, passivant's or step's energy was checked. r²SCAN's anharmonic X–H stretches were on average 2.6% from 12 measured ones, some of them on free surfaces. That failed our check, as it did no better between like cases than predicting no change. Against 10 measured levels of dangling bonds at Si and SiC under SiO₂, HSE06 was 0.58 eV off on average (28% of the gap). That failed our check, as it did no better between like cases than predicting no change. On Si its +1/0 levels were on average 0.31 eV too low (28%), and its 0/−1 levels 0.13 eV too high (12%). On SiC those of a C adatom over a second-layer C, which may not be the measured centre, were 2.01 eV too high (62%). Against 46 measured levels of main-group defects in bulk crystals, placed in the middle of such stacks' channels, HSE06 gave a value for 43, and was 0.13 eV off on average (7% of the gap). That missed our marks, but beat predicting no change between like cases. Against 24 measured levels of transition metals placed likewise, HSE06 was 0.18 eV off on average (13% of the gap). That passed our check. Against 9 measured levels in insulators, which are less surely assigned, HSE06 gave a value for 7, and was 0.54 eV off on average (8% of the insulator's calculated gap), mostly too low. That missed our marks, but beat predicting no change between like cases. Against 36 measured valence offsets at insulators, HSE06 was 0.73 eV off on average (36% of their size), mostly too low. That missed our marks, but beat predicting no change between like cases. HSE06's isotropic hyperfine couplings were a median of 22% from 9 measured ones. That missed our marks, but beat predicting no change between like cases. For SiO₂ on Si(001) (model 2), the HSE06 barrier for holes from Si into amorphous SiO₂, as a mean over its interfaces, is 0.73 eV (16%) under the median of 4 laboratories' measurements. For SiO₂ on Si(001) (model 2), the HSE06 barrier for electrons from the valence edge of Si into amorphous SiO₂, as a mean over its interfaces, is 0.51 eV (12%) under the median of 2 laboratories' measurements. "], "members": [{"member": "F", "note": "The stack was built round an H atom at this site, so a larger passivant may have less room than one that was there as the insulator grew.", "HSE06": 5.39, "HISS": 5.51, "r²SCAN": 5.57}, {"member": "H", "HSE06": 3.3, "HISS": 3.37, "r²SCAN": 3.32}], "agreement": {"margin": 0.05, "all methods": {"on_each_member's_sign": {"agree": 2, "disagree": 0}, "on_each_pair's_order": {"agree": 1, "disagree": 0}}, "HISS against HSE06": {"on_each_member's_sign": {"agree": 2, "disagree": 0}, "on_each_pair's_order": {"agree": 1, "disagree": 0}, "mean_difference": 0.095, "mean_absolute_difference_as_percent_of_the_mean_size": 2.2, "mean_absolute_difference_in_changes_between_members_as_percent_of_their_mean_size": 2.4}, "r²SCAN against HSE06": {"on_each_member's_sign": {"agree": 2, "disagree": 0}, "on_each_pair's_order": {"agree": 1, "disagree": 0}, "mean_difference": 0.1, "mean_absolute_difference_as_percent_of_the_mean_size": 2.3, "mean_absolute_difference_in_changes_between_members_as_percent_of_their_mean_size": 7.7}}}, {"quantity": "the energy that passivation takes up, in eV, with atoms exchanged with their elements and the Fermi level at mid-gap in Si", "methods_and_checks": ["Plane-wave PAW DFT, with waves that fade out about a cutoff of 510 eV and end at 561, the one k-point (¼, ¼, ¼) and 0.01 eV of Gaussian smearing. The meta-GGA r²SCAN and the screened hybrid HSE06 each relaxed all the atoms, at a fixed lattice. The learned potential PET-MAD proposed the forms. Each defect is in its lowest held charge, and a group such as OH is whole unless a note says otherwise. A layer's band edges are calculated apart, in the same functional on a k-mesh, and lined up by the potential at its inner atoms. They are the bulk material's, and lack a thin layer's confinement, though a monolayer's are those of the lone sheet. A crystal's have r²SCAN's shift from spin–orbit coupling, which nothing else has, and a glass's lie in the tails of its bands. Against 10 measured activation energies of H₂'s reaction with dangling bonds and of the H's loss, with zero-point terms, HSE06 was 0.35 eV off on average (16% of their size). That missed our marks, but beat predicting no change between like cases. The others' mean misses were: HISS 0.36 eV (17%), r²SCAN 0.39 eV (18%). At the Si and Ge of a channel, its barriers counted from H₂ in the gas were on average 0.33 eV too low (21%), and its energies to free an H atom 0.48 eV too high (18%). Some of the measured barriers count from H₂ dissolved in the oxide, which could move that first error by 0.1 eV (6%) either way. Those are all in Si, SiGe, SiC or SiO₂, and no other material's, passivant's or step's energy was checked. r²SCAN's anharmonic X–H stretches were on average 2.6% from 12 measured ones, some of them on free surfaces. That failed our check, as it did no better between like cases than predicting no change. Against 10 measured levels of dangling bonds at Si and SiC under SiO₂, HSE06 was 0.58 eV off on average (28% of the gap). That failed our check, as it did no better between like cases than predicting no change. On Si its +1/0 levels were on average 0.31 eV too low (28%), and its 0/−1 levels 0.13 eV too high (12%). On SiC those of a C adatom over a second-layer C, which may not be the measured centre, were 2.01 eV too high (62%). Against 46 measured levels of main-group defects in bulk crystals, placed in the middle of such stacks' channels, HSE06 gave a value for 43, and was 0.13 eV off on average (7% of the gap). That missed our marks, but beat predicting no change between like cases. Against 24 measured levels of transition metals placed likewise, HSE06 was 0.18 eV off on average (13% of the gap). That passed our check. Against 9 measured levels in insulators, which are less surely assigned, HSE06 gave a value for 7, and was 0.54 eV off on average (8% of the insulator's calculated gap), mostly too low. That missed our marks, but beat predicting no change between like cases. Against 36 measured valence offsets at insulators, HSE06 was 0.73 eV off on average (36% of their size), mostly too low. That missed our marks, but beat predicting no change between like cases. HSE06's isotropic hyperfine couplings were a median of 22% from 9 measured ones. That missed our marks, but beat predicting no change between like cases. For SiO₂ on Si(001) (model 2), the HSE06 barrier for holes from Si into amorphous SiO₂, as a mean over its interfaces, is 0.73 eV (16%) under the median of 4 laboratories' measurements. For SiO₂ on Si(001) (model 2), the HSE06 barrier for electrons from the valence edge of Si into amorphous SiO₂, as a mean over its interfaces, is 0.51 eV (12%) under the median of 2 laboratories' measurements. "], "members": [{"member": "F", "note": "The stack was built round an H atom at this site, so a larger passivant may have less room than one that was there as the insulator grew.", "HSE06": -4.61, "HISS": -4.86, "r²SCAN": -4.71}, {"member": "H", "HSE06": -1.04, "HISS": -1.11, "r²SCAN": -0.99}], "agreement": {"margin": 0.05, "all methods": {"on_each_member's_sign": {"agree": 2, "disagree": 0}, "on_each_pair's_order": {"agree": 1, "disagree": 0}}, "HISS against HSE06": {"on_each_member's_sign": {"agree": 2, "disagree": 0}, "on_each_pair's_order": {"agree": 1, "disagree": 0}, "mean_difference": -0.16, "mean_absolute_difference_as_percent_of_the_mean_size": 5.7, "mean_absolute_difference_in_changes_between_members_as_percent_of_their_mean_size": 5.0}, "r²SCAN against HSE06": {"on_each_member's_sign": {"agree": 2, "disagree": 0}, "on_each_pair's_order": {"agree": 1, "disagree": 0}, "mean_difference": -0.025, "mean_absolute_difference_as_percent_of_the_mean_size": 2.7, "mean_absolute_difference_in_changes_between_members_as_percent_of_their_mean_size": 4.2}}}]}